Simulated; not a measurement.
{"formula": "CdZnTe2", "space_group": "Cm", "property": "surface energy and band edges", "of": {"face": "(3 1 -3)", "terminations": ["CdZnTe2, with CdZnTe2 at 2.22 Å beneath it as cut", "CdZnTe2, with CdZnTe2 at 2.22 Å beneath it as cut"]}, "method": {"name": "r²SCAN+rVV10 on a slab, with HSE06 for the band edges that are marked so", "program": "dft", "known_error": "In our tests on ten faces, ionisation energies were on average 0.4 eV off in HSE06 and 0.8 in r²SCAN, and up to 1.1 and 1.7 too low (MgO), and seven faces' affinities 0.3 and 0.4 eV off on average, and up to 0.9 and 1.2; the surface energy is untested."}, "notes": ["The cut breaks 3.6 Cd–Te (2.79 to 2.82 Å) and 3.6 Zn–Te (2.63 to 2.68 Å) bonds per nm², for the two new faces together.", "The slab's two sides end in the same planes, but their atoms may lie differently, so its energy and stress are their means, and any pair of numbers has one for each.", "The slab is bare and stoichiometric. A learned potential (PET-OMat) chose its cut and starting positions, from which r²SCAN+rVV10 relaxed it, with its middle held. A reconstruction may have been missed.", "The remaining notes are on the crystal's structure and ground state.", "The gap in r²SCAN+rVV10 is typically 20 to 30% too narrow, by our tests.", "With spin–orbit coupling a gap in r²SCAN+rVV10 is usually too narrow, so it needn't be nearer the real one than the gap without."], "structure": {"cell": {"a": 16.469, "b": 4.433, "c": 7.714, "beta": 117.39}, "sites": [["Cd", "2a", 0, 0, 0], ["Cd", "2a", 0.2414, 0, 0.9093], ["Zn", "2a", 0.4921, 0, 0.4873], ["Zn", "2a", 0.7496, 0, 0.4172], ["Te", "2a", 0.0501, 0, 0.6985], ["Te", "2a", 0.3097, 0, 0.3185], ["Te", "2a", 0.5676, 0, 0.248], ["Te", "2a", 0.8088, 0, 0.7966]], "relaxed_in": "r²SCAN+rVV10", "starting_structure": "a calculated one from the Alexandria database", "slab": {"atoms": 64, "thickness_A": 17.8, "surface_cell": {"a": 10.58, "b": 10.63, "gamma": 87.1}}}, "values": {"mean_surface_energy_J_per_m2": 0.35, "ionisation_energy_eV": [5.38, 5.31], "electron_affinity_eV": [3.97, 3.91], "ionisation_energy_hse06_eV": [5.61, 5.55], "electron_affinity_hse06_eV": [3.77, 3.71], "mean_tensile_surface_stress_averaged_over_directions_N_per_m": 0.2, "outer_atoms_move_out_from_slab_middle_A": [{"Te": {"least": 0.06, "greatest": 0.3}, "Zn": -0.65, "Cd": -0.51}, {"Te": {"least": 0.04, "greatest": 0.3}, "Zn": -0.64, "Cd": -0.53}]}, "ground_state": {"method": "r²SCAN+rVV10", "program": "dft", "energy_above_hull_meV_per_atom": 19, "magnetic_order": "none"}, "notes_on_the_results": {"notes": ["The values leave out spin–orbit coupling, which takes the crystal's gap from 1.41 to 1.16 eV, and can move both band edges.", "The remaining notes are on the crystal's structure and ground state.", "Another structure of this formula, one from the Materials Project in space group I-42d, lies 15 meV per atom below the crystal."]}, "run_times": {"this_property": ["The learned potential PET-OMat, first guess at the structure, which DFT may not use (8 atoms): 12 s on 4 vCPUs (AMD EPYC).", "The learned potential PET-OMat, screening and relaxations of candidate slabs, 3 runs (at most 128 atoms): from 44 s (1 face) to 2.8 min (14 faces) on 16 vCPUs, summing to 4.3 min.", "r²SCAN+rVV10 relaxation in a fixed cell, 6 runs (cell with vacuum): from 17 s (24 atoms, 4 k-points, 4 steps) to 84 s (64 atoms, 6 k-points, 5 steps) on 16 vCPUs (AMD EPYC), summing to 4.8 min.", "r²SCAN+rVV10 single point, 9 runs (cell with vacuum): from 22 s (40 atoms, 4 k-points) to 49 s (64 atoms, 6 k-points) on 16 vCPUs (AMD EPYC), summing to 5.1 min.", "r²SCAN+rVV10 single point, 5 runs: from 12 s (8 atoms, 44 k-points) to 37 s (40 atoms, 2 k-points, cell with vacuum) on 4 vCPUs (AMD EPYC), summing to 1.9 min.", "r²SCAN+rVV10 single point with band energies, 3 runs (cell with vacuum): from 88 s (40 atoms, 9 k-points, bands at 20 k-points) to 2.9 min (64 atoms, 6 k-points, bands at 17 k-points) on 16 vCPUs (AMD EPYC), summing to 6.9 min.", "r²SCAN+rVV10 single point with band energies, 2 runs (8 atoms, bands at 1 k-point): 9 s (36 k-points) and 13 s (72 k-points) on 4 vCPUs (AMD EPYC).", "HSE06 single point (8 atoms, 72 k-points): 19 s on 16 vCPUs (AMD EPYC).", "HSE06 single point, 3 runs (cell with vacuum): from 55 s (24 atoms, 4 k-points) to 2.6 min (40 atoms, 4 k-points) on 16 vCPUs (AMD EPYC), summing to 4.9 min.", "Together these used 7.2 vCPU-hours.", "These runs were for 3 cuts of its faces together."]}}